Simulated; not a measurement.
{"subject": "Segregation of C as an interstitial to the coincidence interface of Al3Sc(111) with Ta-terminated WC-type TaN(0001)", "series": ["Guests as interstitials at the coincidence interface of Al3Sc(111) with Ta-terminated WC-type TaN(0001), in which the guest changes", "C as an interstitial at the interfaces of Al3Sc (L12), in which the other material or the faces that meet changes"], "method": "Plane-wave PAW r²SCAN, at a cutoff of 510 eV, with no spin–orbit coupling, zero-point energy or entropy. The periodic cell has 156 sites and one guest for every 0.87 nm² of the interface, 10.0 Å from its images. Its size is fixed, and its second interface, whose atoms are held, is 14.3 Å away across the Al3Sc. The learned potential PET-MAD proposed forms at the interface from 57 starts. r²SCAN relaxed 4 of those forms, mostly the likeliest to be lowest. The perfect crystal, in a cell of 108 sites, was searched likewise. Throughout, the perfect crystal included, the guest is an added atom. It may prefer another sort of site, which isn't compared here. A guest beside a vacancy wasn't tried, and a large one may lie lower there. Nor was it tried on the sites of the TaN or inside that, where it may lie lower. Relaxations ran to 0.015 eV/Å, looser than the program's default, on 4 k-points with a Gaussian smearing of 0.25 eV. Each energy is a single point on 27 k-points, at a smearing of 0.15 eV, with a search for lower electronic states, extrapolated to no smearing. In those the program solves a few k-points and interpolates to the rest, which isn't its default, and the search's trials take a coarser mesh. The other cells' meshes are about as dense. The other methods are such single points on r²SCAN's lowest structures, scaled to their own volume of Al3Sc: PBEsol (480 eV, lengths × 0.9961) and RPBE (480 eV, lengths × 1.0128). Neighbours are an element's atoms up to 1.25 times as far as its nearest. A Bader charge is left out where the program warned that the basins are ill-defined. A segregation energy is a form's energy less that of the guest's lowest form in the perfect crystal, so a negative one means that the interface binds it. Whether the guest would dissolve or precipitate isn't tested.", "known_errors": "In our tests on 6 cases at interfaces, twice the area moved the lowest segregation energy by 0.04 eV on average (8% of the mean size, and at most 0.11 eV), and the change in the work of separation by 0.07 eV on average (8% of the mean size, and at most 0.18 eV). Harder searches on other potentials found a form over 0.05 eV lower, in the bulk or at the interface, in none of 20 random cases, and on the faces in 4 of 20. None of those tests had a compound wire or SiO2. An added guest in a conducting compound has many forms. ", "lab_check": "Too few measurements could be compared to pass or fail our segregation energies at interfaces. Against the only one, a loosely measured enthalpy at Al's interface with Al₂O₃, r²SCAN bound the guest too weakly, by 57% of the measured size.", "clean_interface": {"method": "r²SCAN", "surface_cells_of_wire_and_partner": [1, 4], "angle_between_their_shortest_lattice_vectors_deg": 0.0, "wire_strain_percent": 0, "partner_principal_strains_percent": [-1.6, -1.6], "wire_thickness_A": 14.3, "partner_thickness_A": 11.1, "wire_atoms_in_a_full_layer": 12, "wire_atoms_added_at_the_interface": 0, "wires_outer_layers": [{"atoms": 12, "spacing_from_the_partners_first_layer_A": 2.37}], "pairs_across_the_interface": {"Al-N": {"shortest_A": 3.78}, "Al-Ta": {"shortest_A": 2.82, "within_3.49_A": {"pairs_per_nm2": 31.1, "mean_A": 2.85}}, "Sc-N": {"shortest_A": 4.02}, "Sc-Ta": {"shortest_A": 3.06, "within_4.08_A": {"pairs_per_nm2": 10.4, "mean_A": 3.06}}}, "work_of_separation_J_m2": 4.36, "work_of_parting_one_layer_within_the_wire_J_m2": 2.73, "found_by": "learned potentials' searches over translations and the number of the wire's formula units, with the lowest forms relaxed in r²SCAN. The orientation and termination were chosen, and the interface was kept sharp."}, "in_the_perfect_crystal": [{"form": "interstitial", "r²SCAN": {"nearest_site_of_the_clean_cell_A": 2.04, "guest_to_neighbours_A": {"Al": [2.03, 2.03, 2.03, 2.03], "Sc": [2.17, 2.17]}, "guest_Voronoi_volume_A3": 8.9, "largest_move_of_the_host_A": 0.13, "guest_Bader_charge_e": -3.26}}], "at_the_interface": [{"form": "interstitial, 0.2 Å from the plane", "such_places_per_nm2": 10.37, "r²SCAN": {"nearest_site_of_the_clean_cell_A": 1.9, "guest_to_neighbours_A": {"Al": [1.98, 1.98], "Sc": [2.12], "Ta": [2.16, 2.2, 2.2]}, "guest_Voronoi_volume_A3": 9.4, "largest_move_of_the_host_A": 0.09, "segregation_energy_eV": -0.63}}, {"form": "interstitial, 2.4 Å from the plane", "such_places_per_nm2": 10.37, "r²SCAN": {"nearest_site_of_the_clean_cell_A": 2.0, "guest_to_neighbours_A": {"Al": [2.06, 2.06, 2.06, 2.06], "Sc": [2.15, 2.17]}, "guest_Voronoi_volume_A3": 9.2, "largest_move_of_the_host_A": 0.17, "segregation_energy_eV": -0.08}}, {"form": "interstitial, 0.3 Å from the plane", "such_places_per_nm2": 3.46, "r²SCAN": {"nearest_site_of_the_clean_cell_A": 1.81, "guest_to_neighbours_A": {"Al": [2.04, 2.04, 2.04], "Ta": [2.24, 2.24, 2.24]}, "guest_Voronoi_volume_A3": 9.8, "largest_move_of_the_host_A": 0.23, "segregation_energy_eV": 0.47}}, {"form": "interstitial, 0.2 Å from the plane", "such_places_per_nm2": 20.74, "r²SCAN": {"nearest_site_of_the_clean_cell_A": 1.09, "guest_to_neighbours_A": {"Al": [1.87], "Ta": [1.96, 2.34], "Sc": [2.48]}, "guest_Voronoi_volume_A3": 11.2, "largest_move_of_the_host_A": 0.8, "segregation_energy_eV": 1.23}}], "lowest_form": {"segregation_energy_eV": {"r²SCAN": -0.63, "PBEsol": -0.72, "RPBE": -0.61}, "agreement": "The methods agree on the sign. In r²SCAN, PBEsol and RPBE the interface binds the guest. They span 0.11 eV, or 15% of the largest."}, "cohesion": {"method": "The cell is parted between its two materials by 13 Å of vacuum, with a dipole correction, and relaxed. The change in the work of separation is the guest's energy on the faces less that in its lowest form at the interface (Rice and Wang's measure), so a positive one strengthens it and a negative one embrittles it. This is ideal brittle parting, with no plasticity, and it matters only as far as the guest gathers there. r²SCAN relaxed 5 of the potential's forms on the faces. The two materials stay joined at the cell's second interface.", "lab_check": "This sort missed its lab check, of the sign of a guest's effect on adhesion. With the guest in the lowest form that counted on either face, r²SCAN (in some cases r²SCAN+rVV10) had the right sign in 12 of 13 cases where it lowers a measured adhesion, and in 6 of 11 where it raises one (3 of 11 before we found values on oxides' faces unsound, and stopped counting them). With the guest kept on the wire's face those were 9 of 13 and 9 of 11. Most of the measurements are loose, and a bare face can be far more reactive than a real one.", "doubts": ["Some of these results are doubtful; see the notes after them."], "with_the_guest_on_the_face_of_the_wire": {"form": "added, 1.2 Å beneath the outermost plane of the face of Al3Sc", "r²SCAN": {"guest_to_neighbours_A": {"Al": [2.05, 2.05, 2.07, 2.07], "Sc": [2.13, 2.21]}, "guest_Voronoi_volume_A3": 9.2, "largest_move_of_the_host_A": 0.18, "guest_Bader_charge_e": -3.22, "change_in_work_function_eV": -0.08, "segregation_energy_eV": -0.65}, "change_in_work_of_separation_eV_per_guest": {"r²SCAN": -0.03, "PBEsol": 0.09, "RPBE": 0.05}, "at_this_coverage": {"r²SCAN": {"J_m2": -0.01, "percent_of_the_clean_work": -0.1}}, "agreement": "In PBEsol it raises the work of this parting, which may not be the easiest. In r²SCAN and RPBE the value is within 0.05 eV of zero. They span 0.12 eV, or 133% of the largest."}, "with_the_guest_on_the_face_of_the_other_material": {"form": "added, 1.3 Å beyond the outermost plane of the face of TaN", "r²SCAN": {"guest_to_neighbours_A": {"Ta": [2.06, 2.06, 2.06], "N": [2.74]}, "largest_move_of_the_host_A": 0.06, "guest_Bader_charge_e": -1.45, "change_in_work_function_eV": 0.06, "segregation_energy_eV": -1.3}, "change_in_work_of_separation_eV_per_guest": {"r²SCAN": -0.68, "PBEsol": -0.33, "RPBE": -0.68}, "at_this_coverage": {"r²SCAN": {"J_m2": -0.13, "percent_of_the_clean_work": -2.9}}, "agreement": "The methods agree on the sign. In r²SCAN, PBEsol and RPBE it lowers the work of this parting, which may not be the easiest. They span 0.35 eV, or 51% of the largest."}, "notes_on_the_results": {"doubts": ["A form on the faces that relaxed about 0.6 eV lower isn't counted, since in it the guest has sunk into the other material, or displaced one of its atoms.", "In r²SCAN, on the faces, the cell without the guest is magnetic, which may be an artefact.", "The clean Al3Sc parts more easily within itself, so this isn't where the joint would break, and its own atoms may also gain by staying on the other face."]}}, "structure": {"about": "The lowest form at the interface, relaxed in r²SCAN, in Å, from the guest outwards. The interface is normal to z.", "cell": [[8.669, 5.005, 0.0], [-8.669, 5.005, 0.0], [-2.89, 1.668, 25.415]], "atoms": "C 0.00 0.00 0.00; Al -1.46 0.93 -0.97; Al 0.08 -1.73 -0.97; Sc 1.51 0.87 -1.21; Ta -1.44 -0.83 1.38; Ta 1.47 -0.80 1.43; Ta 0.04 1.68 1.43; N -1.41 0.84 2.87; N 0.03 -1.64 2.87; N 1.48 0.85 2.89; Al 0.04 0.02 -3.48; Al -2.93 -1.69 -0.91; Al 2.96 -1.68 -0.94; Al 0.03 3.40 -0.94; Ta -2.88 1.70 1.43; Ta 0.03 -3.34 1.43; Ta 2.95 1.70 1.43; N -2.87 -1.66 2.90; N 0.04 3.36 2.88; N 2.93 -1.65 2.88; Al -1.41 -2.43 -3.42; Al -2.82 -0.01 -3.42; Sc 1.51 -2.47 -3.40; Sc -1.39 2.54 -3.40; Al 1.49 -4.12 -0.91; Sc -4.29 0.84 -1.14; Sc -1.41 -4.13 -1.14; Al 2.96 0.01 -3.46; Al 1.49 2.56 -3.46; Al 4.38 0.88 -0.91; Ta -2.85 -3.32 1.44; Ta -4.30 -0.81 1.44; Ta -1.42 -0.82 4.32; Ta -1.40 4.18 1.43; Ta 0.03 1.69 4.32; Ta 1.48 -0.82 4.32; Ta 4.37 -0.81 1.35; N -4.31 0.86 2.89; N -1.41 -4.16 2.89; N -2.86 3.36 2.88; N 4.37 0.85 2.88; Ta -2.86 1.69 4.32; Ta 0.03 -3.32 4.32; Ta 2.92 1.69 4.32; N -1.41 0.85 5.77; N 0.03 -1.65 5.77; Sc -1.41 -0.81 -5.79; N 1.48 0.85 5.77; Al -5.71 -1.65 -0.91; Al 0.06 -4.97 -3.42; Sc -4.32 -2.49 -3.40; Al 0.04 1.70 -5.80; Al 1.49 -0.82 -5.80; Al 4.40 -2.47 -3.42; Al 5.85 -1.65 -0.91; Ta -4.30 -0.81 4.32; Ta -2.86 -3.32 4.32; Ta -5.75 1.70 1.43; Ta -1.41 4.19 4.32; Ta 4.37 -0.82 4.31; N -5.75 -1.64 2.88; N -2.86 -1.65 5.77; Al -2.84 1.69 -5.78; Al 0.04 -3.31 -5.78; N 0.04 3.36 5.77; N 2.92 -1.65 5.77; Al -5.74 0.02 -3.42; Al 2.93 1.69 -5.79; Al 5.81 0.02 -3.42; N -4.30 0.85 5.77; N -1.41 -4.15 5.77; Al -4.29 -0.82 -5.79; Al -2.86 -3.31 -5.79; N -2.86 3.36 5.77; Al 2.93 -3.31 -5.79; N 4.37 0.85 5.77; Sc 4.38 -0.82 -5.78; Ta -7.18 -0.82 1.35; Ta -5.75 1.69 4.32; Ta -1.41 -0.82 7.23; Ta 1.48 -0.82 7.22; Ta 0.03 1.69 7.22; N -7.19 0.85 2.88; Ta -2.86 1.69 7.22; Ta 0.03 -3.32 7.22; Ta 2.92 1.69 7.22; Al 0.05 -1.65 -8.14; Al -1.41 0.86 -8.14; N -5.75 -1.65 5.77; Sc 1.48 0.85 -8.16; Ta -7.19 -0.81 4.31; Ta -4.30 -0.82 7.22; Ta -2.86 -3.32 7.22; Ta -1.41 4.19 7.22; Ta 4.37 -0.82 7.23; Al -2.86 -1.65 -8.14; Al 0.03 3.36 -8.14; Al 2.93 -1.65 -8.14; N -1.41 0.85 8.66; N 0.03 -1.65 8.66; N 1.48 0.85 8.66; Al 1.49 -4.14 -8.14; Sc -7.18 -0.80 -5.78; N -7.19 0.85 5.77; Sc -4.29 0.85 -8.16; Sc -1.41 -4.15 -8.16; N -2.85 -1.65 8.66; Al 4.37 0.86 -8.14; N 0.04 3.36 8.66; N 2.93 -1.65 8.66; Al 7.27 -0.81 -5.79; Ta -5.75 1.69 7.22; N -4.30 0.85 8.66; N -1.41 -4.15 8.66; N -2.86 3.36 8.66; N 4.37 0.85 8.66; Al -5.73 -1.65 -8.14; Al 5.83 -1.65 -8.14; Ta -7.19 -0.82 7.23; Ta 0.03 1.69 10.12; Ta 1.48 -0.82 10.12; Ta -1.41 -0.82 10.16; Al 0.05 0.03 -10.50; N -5.75 -1.65 8.66; Ta -2.85 1.69 10.12; Ta 0.04 -3.32 10.12; Ta 2.93 1.69 10.12; Al -1.41 -2.51 -10.50; Al -2.87 0.03 -10.51; Al 1.48 2.50 -10.50; Al 2.91 0.03 -10.51; Sc -1.41 2.52 -10.53; Sc 1.48 -2.48 -10.53; Ta -2.86 -3.32 10.12; Ta -4.30 -0.82 10.12; Ta -1.41 4.19 10.12; Ta 4.37 -0.82 10.16; N -7.19 0.85 8.66; Al 0.02 -4.97 -10.50; Sc -4.30 -2.48 -10.54; Al 4.37 -2.51 -10.50; Ta -5.75 1.69 10.12; Al -5.72 0.03 -10.50; Al 5.84 0.03 -10.50; Ta -7.19 -0.82 10.16; Al -1.41 0.92 12.44; Al 0.09 -1.68 12.44; Sc 1.48 0.85 12.63; Al -0.02 3.32 12.44; Al 2.87 -1.68 12.44; Al -2.91 -1.68 12.44; Al -2.80 3.32 12.44; Al 4.37 0.92 12.44; Sc -4.30 0.85 12.63; Sc -1.41 -4.15 12.63; Al -5.69 -1.68 12.44; Al -7.19 0.92 12.44"}, "run_times": ["relaxations with the learned potential PET-MAD, which propose the guest's sites, 4 runs (108 to 156 atoms): 147 to 349 s each on 16 vCPUs (AMD EPYC).", "r²SCAN relaxation, 16 runs (108 to 157 atoms): 79 to 1,217 s each on 8 vCPUs (AMD EPYC, Intel Xeon).", "r²SCAN single point, with a search for lower electronic states, in the DFT code, 2 runs (108 to 109 atoms): 355 to 360 s each on 8 vCPUs (AMD EPYC).", "PBEsol stresses of the perfect crystal, for its lattice, in the DFT code (4 atoms): 5 s on 16 vCPUs (AMD EPYC).", "PBEsol single point, with a search for lower electronic states, in the DFT code, 2 runs (108 to 109 atoms): 137 to 146 s each on 8 vCPUs (AMD EPYC).", "RPBE stresses of the perfect crystal, for its lattice, in the DFT code (4 atoms): 5 s on 16 vCPUs (AMD EPYC).", "RPBE single point, with a search for lower electronic states, in the DFT code, 2 runs (108 to 109 atoms): 147 to 166 s each on 8 vCPUs (AMD EPYC).", "r²SCAN single point, with a search for lower electronic states, in the DFT code (156 atoms): 977 s on 16 vCPUs (AMD EPYC).", "r²SCAN single point, with a search for lower electronic states, in the DFT code, 7 runs (156 to 157 atoms): 46 to 251 s each on one H200.", "PBEsol single point, with a search for lower electronic states, in the DFT code, 2 runs (156 to 157 atoms): 661 to 716 s each on 16 vCPUs (AMD EPYC, Intel Xeon).", "RPBE single point, with a search for lower electronic states, in the DFT code, 2 runs (156 to 157 atoms): 567 to 577 s each on 16 vCPUs (AMD EPYC).", "r²SCAN single point, with a search for lower electronic states, in the DFT code (157 atoms): 263 s on one H100.", "PBEsol single point, with a search for lower electronic states, in the DFT code, 3 runs (156 to 157 atoms): 33 to 45 s each on one H200.", "RPBE single point, with a search for lower electronic states, in the DFT code, 3 runs (156 to 157 atoms): 35 to 47 s each on one H200.", "PBEsol single point, with a search for lower electronic states, in the DFT code (157 atoms): 44 s on one H100.", "RPBE single point, with a search for lower electronic states, in the DFT code (157 atoms): 53 s on one H100."]}